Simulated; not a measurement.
{"formula": "Ti2Se9", "space_group": "P-1", "property": "electronic permittivity and Born charges", "method": {"name": "HSE06 perturbation theory, with the ions held, on the structure from r²SCAN+rVV10", "program": "dft", "known_error": "In our tests of HSE06 on 19 crystals without moments, the electronic permittivity was typically 2% from the measured one, and at worst 35% too low."}, "notes": ["The indices and the reflectance, at normal incidence, hold well below the gap and above the vibrations, and the polarisability is by Clausius and Mossotti's relation. A single permittivity is a mean over directions, and the single index and the reflectance follow from the mean electronic permittivity. The principal indices are listed lowest first, and the birefringence is their spread.", "Tensors have x along a and y in the plane of a and b, and a Born tensor is that of the atom at its site's listed position, with a row for each direction of the field. An element's sites are numbered in the structure's order.", "The structure's stability wasn't tested in HSE06."], "caution": "Some of these results are doubtful; see the notes after them.", "values": {"electronic_permittivity": 7.83, "refractive_index": 2.8, "principal_refractive_indices": [2.435, 2.772, 3.142], "birefringence": 0.707, "reflectance_below_the_gap": 0.224, "electronic_polarisability_Å3_per_formula_unit": 46.9, "electronic_permittivity_tensor": [[9.38, 0.7, 0.61], [0.7, 6.8, 1.09], [0.61, 1.09, 7.31]], "born_charges_e": [{"site": "Ti1", "mean": 2.37, "tensor": [[1.68, 1.54, 0.8], [1.24, 3.09, 1.57], [0.51, 1.59, 2.34]]}, {"site": "Ti2", "mean": 2.37, "tensor": [[1.89, 0.38, 2.09], [0.32, 1.84, 1.29], [1.29, 1.45, 3.38]]}, {"site": "Se1", "mean": -0.91, "tensor": [[-2.38, -0.33, 1.58], [0.33, -0.37, -0.64], [0.8, -0.65, 0.02]]}, {"site": "Se2", "mean": -0.43, "tensor": [[-0.27, -0.29, -0.59], [-0.08, -0.48, -0.32], [-0.55, -0.14, -0.54]]}, {"site": "Se3", "mean": -0.59, "tensor": [[-0.43, -0.31, 0], [-0.21, -0.47, -0.5], [-0.25, -0.22, -0.88]]}, {"site": "Se4", "mean": -0.53, "tensor": [[-0.2, -0.87, -0.06], [-0.93, -0.62, -0.25], [0.16, -0.43, -0.77]]}, {"site": "Se5", "mean": 0.25, "tensor": [[3.2, -1.11, -2.11], [-0.63, -1.33, 0.12], [-1.43, 0.09, -1.13]]}, {"site": "Se6", "mean": -0.28, "tensor": [[0.14, 0.18, -1.32], [0.19, -0.56, -0.54], [-1.04, -0.46, -0.41]]}, {"site": "Se7", "mean": -0.6, "tensor": [[-0.59, 0.08, -0.2], [-0.14, -0.62, -0.3], [-0.18, -0.61, -0.61]]}, {"site": "Se8", "mean": -0.72, "tensor": [[-0.71, -0.31, -0.31], [-0.4, -0.66, -0.05], [-0.05, -0.24, -0.8]]}, {"site": "Se9", "mean": -0.91, "tensor": [[-2.33, 1.06, 0.13], [0.29, 0.19, -0.39], [0.74, -0.4, -0.6]]}]}, "structure": {"cell": {"a": 8.189, "b": 8.294, "c": 8.43, "alpha": 97.52, "beta": 95.21, "gamma": 91.06}, "sites": [["Ti", "2i", 0.0893, 0.1491, 0.1152], ["Ti", "2i", 0.4052, 0.3899, 0.3499], ["Se", "2i", 0.052, 0.5897, 0.7731], ["Se", "2i", 0.0812, 0.8414, 0.1611], ["Se", "2i", 0.1125, 0.281, 0.4156], ["Se", "2i", 0.1638, 0.0224, 0.8252], ["Se", "2i", 0.2258, 0.4277, 0.0881], ["Se", "2i", 0.3116, 0.6641, 0.508], ["Se", "2i", 0.4079, 0.0942, 0.1949], ["Se", "2i", 0.468, 0.3154, 0.6459], ["Se", "2i", 0.4758, 0.6923, 0.9214]], "relaxed_in": "r²SCAN+rVV10", "starting_structure": "a guess, made by putting other elements into another crystal's structure, and relaxing or resizing it with learned potentials"}, "ground_state": {"method": "r²SCAN+rVV10", "program": "dft", "energy_above_hull_meV_per_atom": 26, "magnetic_order": "none"}, "notes_on_the_results": {"notes": ["Where the gap without exact exchange is narrow or closed, as it is here, HSE06's electronic permittivity can be far off.", "The remaining notes are on the crystal's structure and ground state.", "At its size, the gap in r²SCAN+rVV10 is typically 20 to 40% too narrow, by our tests, and can be under half the real one."]}, "run_times": {"this_property": ["HSE06 single point (22 atoms, 16 k-points): 1.8 min on 16 vCPUs (Intel Xeon).", "HSE06 DFPT permittivity and Born charges with their ground state (22 atoms, 16 k-points, further k-points of its own for the field's response): 26 min on 32 vCPUs (Intel Xeon).", "Together these used 14 vCPU-hours."]}}